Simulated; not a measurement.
{"material": "amorphous SiO₂/largely crystalline HfO₂ with an oxide layer of 75% Te and 25% Sr", "family": "dipole layers between amorphous silica and largely crystalline hafnia", "design": {"dopant": "Sr", "codopant": "Te", "share": 75}, "added_cations_1e14_per_cm2": {"Sr": 1.81, "Te": 5.44}, "method": "Learned potentials made this structure. NEP89 quenched the two films, and PET-MAD relaxed them, and then, with every mass set to 25 u, melted the middle of the stack at 5000 K, held it at 3200 K for 4.5 ps, cooled it to 1400 K in 9 ps and then to 100 K, and relaxed it. r²SCAN at 500 eV (PAW, Γ point, dipole correction) then relaxed it for up to 12 steps, towards 0.12 eV/Å. Atoms tagged 0 stayed where the potentials put them, and those tagged 2 moved as one body. The undoped stacks' and crystalline oxides' values were calculated beforehand in the DFT code, with the same PAW files. A threshold shift is the vacuum step of a blank, which is the same stack with a layer of HfO₂, less this stack's.", "check_against_measurements": "This method missed its check: for six elements, differences between mean shifts were 0.32 V off, where 0.25 was allowed and predicting no change gives 0.44. That supports a large change's direction, and not its size. The other quantities are unchecked. Measured with Sr alone, in other stacks: the most negative of five caps of unknown dose (Kirsch et al., Applied Physics Letters, 2008), whose shifts were 0.25 to 0.6 V in size (Sivasubramani et al., VLSI Symposium 2007). No measured shift was compared for Te.", "limits": "There is no silicon channel, gate metal or fixed charge, and the layer was put at the interface by hand. The potentials have no explicit long-range electrostatics. PET-MAD's energies favour large dipoles more than r²SCAN's do, so it probably exaggerates differences between layers. The slab's free faces can set its gap. The melt's height is fixed by an assumed volume for each oxide, which the added thickness mostly repeats.", "note": "This is one small glass. Its step scatters from glass to glass by 0.6 to 1.2 V, depending on the layer, so only the mean of many is a prediction. A state's shares are as the DFT code divides it among the atoms, and another division would give other shares.", "zero_of_the_shifts": "The blank only adds HfO₂ to HfO₂, which should shift nothing, yet its vacuum step lies 0.26 ± 0.05 V from that of the stack with no layer, for an unknown cause. So the zero of these shifts is unsure by about that much, and those from the blank were mostly more negative than the measured ones.", "threshold_shift_of_all_cells_V": {"mean": -0.873, "standard_error": 0.079, "cells": 127, "mean_from_the_stack_with_no_layer": -0.61}, "r2SCAN": {"vacuum_step_hafnia_less_silica_eV": -0.473, "slab_gap_eV": 3.111, "highest_filled_state_shares": {"O": 0.94, "Si": 0.0, "Hf": 0.04, "Te": 0.01, "Sr": 0.0}, "lowest_empty_state_shares": {"O": 0.42, "Si": 0.03, "Hf": 0.01, "Te": 0.54, "Sr": 0.0}, "threshold_shift_V": -0.495, "largest_force_left_eV_per_angstrom": 0.096, "dopants": {"Sr": {"effective_coordination_number": 5.71, "oxygen_bond_angstrom": 2.502, "share_of_its_oxygens_on_Si": 0.42, "share_of_its_oxygens_on_Hf": 0.5}, "Te": {"effective_coordination_number": 3.4, "oxygen_bond_angstrom": 1.931, "share_of_its_oxygens_on_Si": 0.35, "share_of_its_oxygens_on_Hf": 0.55}}, "Si_O_Si_bridges": 43, "oxygens_on_one_Si": 10, "O_O_bonds": 0}, "structure_from_the_learned_potentials": {"cell_angstrom": [10.5, 10.5, 30.0], "elements": "O O O Si O O Si O O Si Si Si O O Si Si O Si O Si O Si Si Si O O Si O Si O O O Si Si O O Si O O Si O O Si O O O O O O O O O O Si O Si Si O O Si O O O O O O O O Si O O O O Hf Hf O O O O O O O O Hf Hf O O Hf O O O Hf O O O O Hf Hf O O O O Hf O Hf O O O Hf O Hf Hf O O O O O Hf Hf Hf O O O Hf Hf O O Hf O Hf O O O Hf O Hf O O O O Hf O Hf O O Te O Sr Te O O O O O O Te O Sr O Te O O O Te Te O", "tags": "0110111100111100010000100000110111010111101111010000110011100111100010102121122122212112121111111122221112222122121112211221221112222211211222111111111111111111111111", "positions_angstrom": [[9.99, 1.163, 5.414], [7.207, 0.376, 11.345], [5.408, 9.141, 10.991], [6.334, 0.602, 7.204], [10.478, 8.208, 9.337], [7.496, 4.987, 12.36], [7.328, 3.512, 11.672], [10.203, 9.327, 11.726], [8.33, 4.993, 7.907], [7.31, 4.896, 9.171], [10.48, 1.699, 9.31], [4.353, 8.527, 9.932], [8.196, 8.879, 10.122], [10.49, 2.791, 10.527], [10.016, 8.405, 7.795], [2.273, 7.023, 7.024], [2.165, 5.665, 6.126], [7.738, 6.407, 11.582], [5.89, 4.426, 8.491], [10.462, 2.546, 6.204], [2.137, 4.033, 8.196], [7.879, 7.685, 5.981], [3.238, 2.488, 14.542], [8.198, 4.75, 6.29], [9.816, 9.944, 7.294], [5.176, 10.099, 6.652], [4.969, 8.501, 6.874], [7.59, 0.715, 6.186], [4.46, 2.096, 11.893], [7.106, 6.207, 10.081], [8.616, 7.689, 7.419], [3.618, 1.663, 10.566], [10.049, 2.606, 12.085], [9.598, 8.285, 10.683], [2.608, 6.528, 8.55], [7.778, 3.677, 10.125], [9.007, 10.452, 5.969], [3.181, 0.94, 14.879], [3.452, 2.839, 12.922], [7.866, 10.438, 9.911], [2.109, 10.373, 11.871], [3.49, 7.952, 6.43], [6.032, 10.083, 12.136], [9.304, 6.831, 11.35], [9.172, 0.827, 9.663], [10.206, 9.378, 20.72], [8.546, 9.016, 5.218], [8.443, 2.582, 12.357], [6.987, 0.029, 8.569], [0.841, 7.789, 7.074], [8.214, 6.169, 5.447], [1.482, 3.083, 5.843], [3.648, 7.37, 10.866], [0.652, 10.22, 12.687], [6.249, 7.796, 6.136], [5.566, 3.624, 7.092], [2.581, 5.113, 9.327], [7.064, 7.545, 12.446], [1.321, 0.824, 9.49], [2.477, 4.132, 6.611], [10.492, 2.224, 7.786], [5.79, 3.012, 11.724], [4.924, 0.697, 12.557], [3.255, 9.672, 9.623], [1.74, 3.194, 14.869], [5.664, 2.043, 7.404], [4.088, 3.887, 6.464], [4.992, 8.235, 8.463], [2.572, 0.407, 10.394], [6.736, 4.058, 6.043], [1.795, 5.37, 10.776], [9.41, 3.754, 5.86], [3.59, 0.445, 22.769], [6.787, 2.22, 19.09], [2.177, 5.701, 23.254], [5.344, 3.702, 19.609], [10.252, 2.338, 21.081], [8.798, 2.203, 24.733], [8.8, 9.199, 24.734], [10.248, 5.556, 20.606], [1.062, 0.452, 22.968], [6.313, 3.953, 22.969], [0.74, 9.202, 24.78], [4.299, 3.888, 17.308], [10.094, 0.451, 24.361], [2.034, 5.894, 13.486], [7.735, 7.411, 19.258], [2.178, 9.201, 23.254], [5.573, 5.482, 17.588], [8.799, 5.703, 24.736], [4.61, 7.122, 13.607], [1.219, 5.7, 19.095], [2.951, 2.194, 20.991], [5.24, 7.504, 19.018], [4.982, 5.796, 20.896], [5.748, 2.346, 17.411], [3.778, 7.419, 20.628], [1.245, 9.259, 19.292], [8.841, 7.446, 22.776], [3.548, 9.199, 24.727], [8.842, 0.447, 22.777], [0.739, 2.202, 24.781], [3.771, 0.346, 20.607], [7.696, 9.213, 21.068], [4.077, 7.043, 17.17], [6.314, 0.454, 22.968], [3.588, 3.949, 22.77], [1.06, 3.951, 22.966], [4.841, 7.451, 24.355], [2.391, 5.755, 21.069], [7.43, 9.203, 23.261], [2.176, 2.203, 23.253], [2.444, 9.118, 21.107], [5.987, 2.202, 24.782], [3.329, 5.464, 16.403], [2.698, 7.344, 18.846], [0.62, 0.798, 19.207], [4.841, 0.451, 24.354], [10.094, 3.951, 24.36], [3.704, 4.082, 20.669], [3.072, 10.156, 18.867], [1.063, 7.451, 22.967], [6.315, 7.453, 22.97], [6.45, 5.587, 19.473], [4.841, 3.951, 24.354], [5.988, 5.701, 24.782], [2.966, 4.579, 18.869], [9.28, 0.703, 20.668], [7.865, 4.059, 19.08], [7.428, 2.203, 23.26], [3.546, 2.2, 24.724], [3.548, 5.703, 24.725], [0.741, 5.7, 24.78], [10.094, 7.451, 24.36], [2.712, 2.27, 17.662], [9.231, 7.431, 20.671], [3.59, 7.447, 22.769], [7.648, 2.241, 21.131], [5.06, 9.073, 20.903], [8.839, 3.95, 22.777], [7.429, 5.702, 23.262], [5.988, 9.204, 24.782], [9.121, 3.902, 20.703], [7.747, 5.681, 21.161], [2.574, 8.144, 16.087], [6.23, 7.635, 14.325], [5.19, 8.34, 15.984], [3.301, 9.243, 13.947], [6.499, 9.05, 19.542], [4.339, 3.242, 15.395], [0.683, 6.223, 17.138], [5.467, 0.829, 19.75], [0.1, 1.252, 12.746], [0.93, 9.502, 14.054], [8.272, 0.866, 18.957], [0.845, 4.772, 14.348], [3.999, 4.758, 10.076], [4.365, 0.427, 16.941], [0.252, 7.489, 19.361], [0.844, 2.134, 17.845], [0.125, 3.955, 12.794], [6.181, 9.497, 13.676], [0.458, 9.24, 17.367], [3.479, 5.668, 11.772], [0.698, 7.866, 16.124], [0.365, 3.724, 18.791]]}, "structure_after_r2SCAN": {"cell_angstrom": [10.5, 10.5, 30.0], "elements": "O O O Si O O Si O O Si Si Si O O Si Si O Si O Si O Si Si Si O O Si O Si O O O Si Si O O Si O O Si O O Si O O O O O O O O O O Si O Si Si O O Si O O O O O O O O Si O O O O Hf Hf O O O O O O O O Hf Hf O O Hf O O O Hf O O O O Hf Hf O O O O Hf O Hf O O O Hf O Hf Hf O O O O O Hf Hf Hf O O O Hf Hf O O Hf O Hf O O O Hf O Hf O O O O Hf O Hf O O Te O Sr Te O O O O O O Te O Sr O Te O O O Te Te O", "tags": "0110111100111100010000100000110111010111101111010000110011100111100010102121122122212112121111111122221112222122121112211221221112222211211222111111111111111111111111", "positions_angstrom": [[9.99, 1.163, 5.414], [7.143, 0.564, 11.242], [5.453, 9.195, 10.992], [6.334, 0.602, 7.204], [10.448, 8.234, 9.343], [7.606, 4.993, 12.356], [7.378, 3.534, 11.674], [10.315, 9.343, 11.754], [8.33, 4.993, 7.907], [7.31, 4.896, 9.171], [10.501, 1.745, 9.314], [4.376, 8.646, 9.919], [8.211, 8.972, 10.232], [10.499, 2.886, 10.477], [10.016, 8.405, 7.795], [2.273, 7.023, 7.024], [2.165, 5.665, 6.126], [7.754, 6.427, 11.599], [5.89, 4.426, 8.491], [10.462, 2.546, 6.204], [2.137, 4.033, 8.196], [7.879, 7.685, 5.981], [3.308, 2.929, 14.604], [8.198, 4.75, 6.29], [9.816, 9.944, 7.294], [5.176, 10.099, 6.652], [4.969, 8.501, 6.874], [7.59, 0.715, 6.186], [4.458, 2.261, 11.924], [7.139, 6.208, 10.086], [8.616, 7.689, 7.419], [3.587, 1.871, 10.6], [10.094, 2.688, 12.045], [9.62, 8.342, 10.723], [2.608, 6.528, 8.55], [7.776, 3.665, 10.107], [9.007, 10.452, 5.969], [3.266, 1.404, 15.033], [3.513, 3.076, 12.954], [7.878, 10.51, 9.903], [2.204, 10.448, 11.839], [3.49, 7.952, 6.43], [6.033, 10.232, 12.078], [9.311, 6.894, 11.388], [9.208, 0.855, 9.658], [10.37, 10.136, 20.741], [8.546, 9.016, 5.218], [8.5, 2.598, 12.342], [6.987, 0.029, 8.569], [0.841, 7.789, 7.074], [8.214, 6.169, 5.447], [1.482, 3.083, 5.843], [3.539, 7.55, 10.809], [0.751, 10.314, 12.646], [6.249, 7.796, 6.136], [5.566, 3.624, 7.092], [2.588, 5.119, 9.332], [7.016, 7.506, 12.472], [1.351, 0.892, 9.501], [2.477, 4.132, 6.611], [10.492, 2.224, 7.786], [5.829, 3.098, 11.768], [4.882, 0.807, 12.523], [3.404, 9.891, 9.568], [1.809, 3.657, 14.875], [5.664, 2.043, 7.404], [4.088, 3.887, 6.464], [4.992, 8.235, 8.463], [2.639, 0.548, 10.382], [6.736, 4.058, 6.043], [1.772, 5.426, 10.753], [9.41, 3.754, 5.86], [3.774, 1.242, 22.804], [6.964, 3.001, 19.132], [2.361, 6.499, 23.289], [5.533, 4.451, 19.712], [10.425, 3.098, 21.122], [8.982, 3.0, 24.768], [8.984, 9.996, 24.769], [10.416, 6.334, 20.703], [1.246, 1.249, 23.003], [6.497, 4.75, 23.004], [0.924, 10.0, 24.815], [4.436, 4.593, 17.299], [10.278, 1.248, 24.396], [1.891, 6.205, 13.316], [7.851, 8.186, 19.299], [2.362, 9.998, 23.289], [5.708, 6.202, 17.653], [8.983, 6.5, 24.771], [4.555, 7.521, 13.578], [1.366, 6.461, 19.194], [3.118, 2.982, 21.015], [5.368, 8.305, 19.03], [5.144, 6.592, 20.92], [5.965, 3.153, 17.425], [3.937, 8.212, 20.668], [1.391, 9.987, 19.307], [9.025, 8.243, 22.811], [3.732, 9.996, 24.762], [9.026, 1.244, 22.812], [0.923, 3.0, 24.816], [3.919, 1.131, 20.631], [7.857, 10.001, 21.08], [4.174, 7.691, 17.222], [6.498, 1.251, 23.003], [3.772, 4.746, 22.805], [1.244, 4.749, 23.001], [5.025, 8.249, 24.39], [2.563, 6.546, 21.106], [7.614, 10.0, 23.296], [2.36, 3.0, 23.288], [2.613, 9.901, 21.136], [6.171, 2.999, 24.817], [3.562, 6.113, 16.324], [2.81, 8.124, 18.908], [0.789, 1.548, 19.237], [5.025, 1.248, 24.389], [10.278, 4.748, 24.395], [3.874, 4.869, 20.701], [3.219, 10.916, 18.9], [1.247, 8.248, 23.002], [6.498, 8.25, 23.005], [6.608, 6.336, 19.514], [5.025, 4.748, 24.39], [6.172, 6.498, 24.818], [3.167, 5.398, 18.883], [9.45, 1.466, 20.71], [8.042, 4.839, 19.116], [7.612, 3.0, 23.295], [3.73, 2.997, 24.759], [3.732, 6.5, 24.76], [0.925, 6.498, 24.815], [10.277, 8.248, 24.394], [2.876, 3.032, 17.748], [9.371, 8.196, 20.711], [3.774, 8.244, 22.804], [7.82, 3.023, 21.16], [5.244, 9.863, 20.932], [9.022, 4.747, 22.812], [7.613, 6.5, 23.297], [6.172, 10.001, 24.816], [9.301, 4.67, 20.75], [7.916, 6.474, 21.191], [2.628, 8.693, 16.146], [6.194, 7.863, 14.314], [5.273, 8.819, 15.913], [3.436, 9.702, 14.099], [6.652, 9.81, 19.558], [4.39, 3.745, 15.419], [0.857, 6.843, 17.221], [5.583, 1.617, 19.706], [0.188, 1.336, 12.651], [1.045, 9.734, 14.071], [8.45, 1.651, 18.99], [0.764, 5.061, 14.213], [4.012, 4.876, 10.116], [4.572, 1.196, 17.064], [0.345, 8.231, 19.357], [1.01, 2.911, 17.934], [0.164, 4.035, 12.756], [6.377, 9.671, 13.567], [0.642, 9.935, 17.373], [3.414, 5.88, 11.746], [0.764, 8.472, 16.209], [0.554, 4.47, 18.915]]}, "run_times": ["melt and quench of 2 cells with the learned potential PET-MAD, 64 runs (166 atoms): 2,461 to 4,590 s each on 4 vCPUs (AMD EPYC, Intel Xeon).", "r²SCAN relaxation, 128 runs (166 atoms): 135 to 1,340 s each on 16 vCPUs (AMD EPYC, Intel Xeon).", "HSE06 single point, 3 runs (166 atoms): 553 to 999 s each on 16 vCPUs (AMD EPYC, Intel Xeon)."]}